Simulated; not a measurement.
{"material": "amorphous SiO₂/largely crystalline HfO₂ with an oxide layer of 50% B and 50% Lu", "family": "dipole layers between amorphous silica and largely crystalline hafnia", "design": {"dopant": "B", "codopant": "Lu", "share": 50}, "added_cations_1e14_per_cm2": {"B": 3.63, "Lu": 3.63}, "method": "Learned potentials made this structure. NEP89 quenched the two films, and PET-MAD relaxed them, and then, with every mass set to 25 u, melted the middle of the stack at 5000 K, held it at 3200 K for 4.5 ps, cooled it to 1400 K in 9 ps and then to 100 K, and relaxed it. r²SCAN at 500 eV (PAW, Γ point, dipole correction) then relaxed it for up to 12 steps, towards 0.12 eV/Å. Atoms tagged 0 stayed where the potentials put them, and those tagged 2 moved as one body. The undoped stacks' and crystalline oxides' values were calculated beforehand in the DFT code, with the same PAW files. A threshold shift is the vacuum step of a blank, which is the same stack with a layer of HfO₂, less this stack's.", "check_against_measurements": "This method missed its check: for six elements, differences between mean shifts were 0.32 V off, where 0.25 was allowed and predicting no change gives 0.44. That supports a large change's direction, and not its size. The other quantities are unchecked. No measured shift was compared for B. No measured shift was compared for Lu.", "limits": "There is no silicon channel, gate metal or fixed charge, and the layer was put at the interface by hand. The potentials have no explicit long-range electrostatics. PET-MAD's energies favour large dipoles more than r²SCAN's do, so it probably exaggerates differences between layers. The slab's free faces can set its gap. The melt's height is fixed by an assumed volume for each oxide, which the added thickness mostly repeats.", "note": "This is one small glass. Its step scatters from glass to glass by 0.6 to 1.2 V, depending on the layer, so only the mean of many is a prediction. A state's shares are as the DFT code divides it among the atoms, and another division would give other shares.", "zero_of_the_shifts": "The blank only adds HfO₂ to HfO₂, which should shift nothing, yet its vacuum step lies 0.26 ± 0.05 V from that of the stack with no layer, for an unknown cause. So the zero of these shifts is unsure by about that much, and those from the blank were mostly more negative than the measured ones. This layer's mean shift is negative from the blank and positive from the stack with no layer, so the calculation doesn't show which way it moves a threshold.", "threshold_shift_of_all_cells_V": {"mean": -0.141, "standard_error": 0.079, "cells": 125, "mean_from_the_stack_with_no_layer": 0.133}, "r2SCAN": {"vacuum_step_hafnia_less_silica_eV": -1.206, "slab_gap_eV": 4.304, "highest_filled_state_shares": {"O": 0.92, "Si": 0.02, "Hf": 0.01, "B": 0.0, "Lu": 0.04}, "lowest_empty_state_shares": {"O": 0.52, "Si": 0.44, "Hf": 0.01, "B": 0.0, "Lu": 0.02}, "threshold_shift_V": -0.619, "largest_force_left_eV_per_angstrom": 1.554, "dopants": {"B": {"effective_coordination_number": 2.93, "oxygen_bond_angstrom": 1.368, "share_of_its_oxygens_on_Si": 0.55, "share_of_its_oxygens_on_Hf": 0.18}, "Lu": {"effective_coordination_number": 5.27, "oxygen_bond_angstrom": 2.196, "share_of_its_oxygens_on_Si": 0.5, "share_of_its_oxygens_on_Hf": 0.6}}, "Si_O_Si_bridges": 38, "oxygens_on_one_Si": 20, "O_O_bonds": 0}, "structure_from_the_learned_potentials": {"cell_angstrom": [10.5, 10.5, 29.0], "elements": "O Si O O O O O O Si Si O O O Si O O O Si O O Si O O O Si Si O Si Si Si Si O O O O O O Si Si O Si O Si O O O O O Si Si O O O Si O O O Si O O Si O Si O O Si Si O O O O O Hf O O O Hf O O O O O O O O O Hf O Hf O O O O O O O Hf O O O O O Hf O Hf O O O Hf O Hf Hf Hf O O O Hf O Hf Hf O O O Hf Hf O Hf O Hf O O Hf O O O Hf O Hf Hf Hf O Hf O O B O O O O B O Lu Lu Lu O B O O O Lu B O O O", "tags": "11000011000111110101000110110001100010001001010111000100100101010110100021211122221122221212212211122111121222221212111121122122212211111212211111111111111111111111", "positions_angstrom": [[9.047, 5.519, 12.845], [0.495, 1.493, 9.184], [7.84, 9.416, 5.828], [8.157, 5.403, 7.617], [1.144, 0.239, 6.075], [3.814, 4.537, 5.815], [5.222, 9.157, 10.493], [1.111, 9.096, 14.566], [5.002, 1.686, 6.35], [2.759, 5.348, 6.778], [5.724, 2.92, 5.604], [4.019, 5.55, 15.041], [6.461, 0.987, 9.984], [7.371, 1.786, 17.848], [9.35, 3.092, 11.996], [5.215, 0.699, 13.86], [7.448, 3.324, 9.126], [8.648, 4.482, 11.628], [1.737, 1.59, 8.197], [1.278, 2.706, 13.11], [8.158, 5.497, 5.99], [0.932, 2.723, 5.877], [3.029, 6.828, 6.196], [9.161, 4.9, 10.098], [8.574, 8.409, 11.188], [9.995, 9.21, 8.88], [9.958, 8.374, 10.266], [2.779, 9.104, 14.532], [6.322, 9.556, 6.394], [4.019, 7.942, 6.812], [8.679, 4.283, 8.668], [5.189, 5.759, 10.238], [7.048, 4.33, 11.627], [1.177, 5.092, 6.677], [6.14, 9.698, 8.012], [0.122, 8.522, 5.832], [3.205, 0.174, 15.054], [4.744, 5.787, 8.674], [5.435, 4.437, 6.059], [9.903, 0.354, 8.93], [5.501, 4.438, 11.217], [5.652, 0.36, 5.734], [0.051, 3.935, 6.455], [4.642, 4.619, 12.567], [9.838, 3.474, 7.849], [5.11, 3.204, 10.239], [8.956, 8.503, 7.868], [10.454, 0.628, 12.032], [0.187, 2.181, 12.012], [6.121, 2.363, 9.275], [4.578, 7.365, 8.249], [5.369, 8.294, 5.98], [9.338, 4.465, 5.501], [6.584, 10.391, 14.272], [8.583, 6.984, 5.59], [2.973, 9.179, 6.721], [0.707, 2.433, 10.404], [1.333, 9.26, 6.678], [5.412, 1.902, 7.896], [1.151, 8.558, 17.666], [9.041, 8.372, 6.246], [7.472, 7.295, 11.622], [1.845, 1.586, 6.577], [7.896, 0.697, 13.965], [5.596, 4.886, 7.621], [5.192, 5.075, 14.078], [6.339, 9.893, 9.652], [3.397, 1.702, 6.168], [7.82, 9.454, 10.18], [3.217, 5.222, 8.361], [0.969, 8.95, 8.235], [6.674, 5.241, 5.36], [6.486, 7.798, 23.213], [3.828, 7.746, 18.098], [10.443, 6.06, 23.587], [6.468, 2.634, 18.967], [7.926, 7.408, 13.873], [1.376, 0.808, 18.122], [2.385, 9.556, 23.634], [5.19, 9.547, 23.583], [2.703, 4.3, 21.81], [10.484, 4.311, 21.624], [4.337, 9.519, 19.933], [6.931, 8.125, 18.702], [2.385, 6.05, 23.628], [7.959, 0.801, 21.822], [6.485, 0.799, 23.21], [7.631, 9.552, 23.64], [7.616, 8.982, 16.976], [10.49, 0.803, 21.627], [7.28, 7.108, 16.274], [10.435, 2.563, 23.578], [2.709, 0.801, 21.819], [9.604, 6.512, 14.788], [5.24, 7.793, 21.625], [7.962, 7.806, 21.829], [0.311, 7.799, 16.007], [6.541, 8.938, 13.509], [4.026, 2.504, 19.958], [5.232, 4.297, 21.617], [2.379, 2.555, 23.629], [1.29, 6.088, 16.339], [5.226, 0.877, 19.476], [1.49, 9.462, 19.98], [10.454, 4.524, 19.443], [10.492, 7.817, 21.634], [1.029, 3.451, 18.168], [7.956, 4.307, 21.817], [3.823, 6.05, 22.1], [7.626, 2.552, 23.628], [9.074, 6.056, 22.113], [1.235, 4.304, 23.207], [2.669, 9.626, 18.422], [5.238, 0.794, 21.622], [9.352, 9.631, 19.888], [5.188, 6.043, 23.579], [5.206, 7.562, 19.5], [6.384, 9.974, 15.834], [0.159, 7.883, 19.46], [3.176, 6.278, 16.67], [5.184, 2.551, 23.576], [3.957, 0.7, 17.991], [3.046, 8.099, 15.762], [1.241, 7.806, 23.217], [1.236, 0.804, 23.212], [4.047, 5.958, 20.069], [3.825, 9.551, 22.106], [7.631, 6.048, 23.638], [9.069, 2.556, 22.104], [1.121, 6.144, 19.404], [10.441, 9.564, 23.598], [3.82, 2.551, 22.099], [9.613, 2.578, 20.059], [6.831, 0.294, 18.288], [1.793, 3.009, 15.498], [8.004, 6.217, 18.051], [6.283, 5.688, 18.915], [6.481, 4.3, 23.205], [10.375, 0.796, 19.464], [9.078, 9.556, 22.118], [2.71, 7.803, 21.822], [4.95, 4.277, 19.398], [0.142, 1.548, 14.9], [9.087, 6.188, 19.925], [9.536, 5.267, 14.181], [8.984, 1.566, 17.743], [9.112, 4.578, 17.814], [5.972, 3.816, 14.771], [4.579, 2.059, 15.678], [4.316, 0.943, 14.853], [9.141, 8.655, 12.696], [5.199, 7.962, 12.164], [10.147, 3.086, 16.506], [2.755, 2.476, 17.332], [3.855, 4.412, 17.726], [1.125, 2.405, 14.474], [9.401, 7.71, 17.721], [3.519, 8.651, 13.195], [6.192, 6.301, 13.7], [9.818, 10.365, 13.89], [5.818, 2.77, 15.609], [9.641, 4.115, 14.758], [6.863, 2.426, 16.423], [9.006, 8.914, 15.415]]}, "structure_after_r2SCAN": {"cell_angstrom": [10.5, 10.5, 29.0], "elements": "O Si O O O O O O Si Si O O O Si O O O Si O O Si O O O Si Si O Si Si Si Si O O O O O O Si Si O Si O Si O O O O O Si Si O O O Si O O O Si O O Si O Si O O Si Si O O O O O Hf O O O Hf O O O O O O O O O Hf O Hf O O O O O O O Hf O O O O O Hf O Hf O O O Hf O Hf Hf Hf O O O Hf O Hf Hf O O O Hf Hf O Hf O Hf O O Hf O O O Hf O Hf Hf Hf O Hf O O B O O O O B O Lu Lu Lu O B O O O Lu B O O O", "tags": "11000011000111110101000110110001100010001001010111000100100101010110100021211122221122221212212211122111121222221212111121122122212211111212211111111111111111111111", "positions_angstrom": [[8.967, 5.606, 12.73], [0.618, 1.373, 9.402], [7.84, 9.416, 5.828], [8.157, 5.403, 7.617], [1.144, 0.239, 6.075], [3.814, 4.537, 5.815], [5.221, 9.266, 10.389], [1.278, 9.244, 14.149], [5.002, 1.686, 6.35], [2.759, 5.348, 6.778], [5.724, 2.92, 5.604], [3.949, 5.578, 14.812], [6.587, 1.016, 9.957], [7.536, 1.938, 17.488], [9.441, 3.165, 11.947], [5.404, 0.877, 13.452], [7.448, 3.324, 9.126], [8.617, 4.502, 11.567], [1.737, 1.59, 8.197], [1.532, 2.895, 12.731], [8.158, 5.497, 5.99], [0.932, 2.723, 5.877], [3.029, 6.828, 6.196], [9.107, 4.967, 10.076], [8.56, 8.319, 11.044], [9.995, 9.21, 8.88], [9.982, 8.292, 10.216], [2.937, 9.221, 14.138], [6.322, 9.556, 6.394], [4.019, 7.942, 6.812], [8.679, 4.283, 8.668], [5.208, 5.749, 10.232], [7.026, 4.255, 11.625], [1.177, 5.092, 6.677], [6.14, 9.698, 8.012], [0.122, 8.522, 5.832], [3.392, 0.284, 14.617], [4.744, 5.787, 8.674], [5.435, 4.437, 6.059], [9.903, 0.354, 8.93], [5.493, 4.381, 11.156], [5.652, 0.36, 5.734], [0.051, 3.935, 6.455], [4.575, 4.524, 12.464], [9.838, 3.474, 7.849], [5.092, 3.171, 10.181], [8.956, 8.503, 7.868], [10.843, 0.891, 11.271], [0.394, 2.517, 11.64], [6.143, 2.357, 9.245], [4.578, 7.365, 8.249], [5.369, 8.294, 5.98], [9.338, 4.465, 5.501], [6.737, 10.492, 13.783], [8.583, 6.984, 5.59], [2.973, 9.179, 6.721], [0.681, 2.92, 10.056], [1.333, 9.26, 6.678], [5.412, 1.902, 7.896], [1.348, 8.715, 17.278], [9.041, 8.372, 6.246], [7.429, 7.233, 11.386], [1.845, 1.586, 6.577], [8.047, 0.659, 13.221], [5.596, 4.886, 7.621], [5.135, 5.123, 13.888], [6.398, 9.945, 9.604], [3.397, 1.702, 6.168], [7.867, 9.442, 10.098], [3.217, 5.222, 8.361], [0.969, 8.95, 8.235], [6.674, 5.241, 5.36], [6.65, 8.001, 22.789], [3.962, 7.97, 17.742], [10.606, 6.263, 23.162], [6.64, 2.819, 18.568], [7.808, 7.428, 13.716], [1.531, 0.997, 17.673], [2.548, 9.759, 23.209], [5.353, 9.75, 23.158], [2.867, 4.504, 21.385], [10.647, 4.515, 21.199], [4.48, 9.728, 19.528], [7.098, 8.301, 18.263], [2.549, 6.253, 23.203], [8.123, 1.005, 21.398], [6.648, 1.002, 22.785], [7.794, 9.755, 23.215], [7.87, 9.314, 16.643], [10.653, 1.006, 21.202], [7.462, 7.43, 15.786], [10.599, 2.766, 23.153], [2.872, 1.004, 21.394], [9.677, 6.753, 14.523], [5.403, 7.996, 21.2], [8.125, 8.009, 21.404], [0.421, 8.046, 15.628], [6.512, 8.96, 13.231], [4.179, 2.701, 19.527], [5.396, 4.501, 21.192], [2.542, 2.758, 23.204], [1.369, 6.304, 15.99], [5.367, 1.072, 19.08], [1.623, 9.697, 19.57], [10.581, 4.698, 19.012], [10.655, 8.02, 21.209], [1.181, 3.621, 17.782], [8.119, 4.51, 21.392], [3.987, 6.253, 21.676], [7.79, 2.755, 23.204], [9.237, 6.259, 21.688], [1.399, 4.507, 22.782], [2.834, 9.825, 18.024], [5.402, 0.997, 21.197], [9.494, 9.832, 19.441], [5.352, 6.246, 23.154], [5.375, 7.768, 19.083], [6.705, 10.251, 15.397], [0.322, 8.076, 19.046], [3.212, 6.481, 16.398], [5.348, 2.754, 23.151], [4.133, 0.877, 17.575], [3.277, 8.243, 15.369], [1.405, 8.009, 22.792], [1.399, 1.008, 22.787], [4.229, 6.17, 19.651], [3.988, 9.754, 21.681], [7.795, 6.252, 23.213], [9.232, 2.759, 21.679], [1.256, 6.331, 18.979], [10.604, 9.767, 23.173], [3.983, 2.755, 21.674], [9.761, 2.767, 19.632], [6.985, 0.455, 17.942], [1.924, 3.027, 15.146], [8.173, 6.42, 17.642], [6.412, 5.883, 18.397], [6.645, 4.503, 22.78], [10.56, 0.97, 19.056], [9.241, 9.759, 21.693], [2.873, 8.007, 21.397], [5.116, 4.484, 18.985], [0.232, 1.703, 14.317], [9.212, 6.382, 19.485], [9.664, 5.487, 13.974], [9.134, 1.657, 17.358], [9.237, 4.738, 17.393], [6.097, 4.029, 14.612], [4.729, 2.174, 15.288], [4.49, 1.067, 14.442], [9.098, 8.626, 12.552], [5.189, 7.877, 11.856], [10.33, 3.146, 16.145], [2.947, 2.659, 16.973], [3.961, 4.6, 17.382], [1.286, 2.533, 14.058], [9.554, 7.909, 17.332], [3.533, 8.726, 12.762], [6.075, 6.363, 13.453], [10.005, 10.445, 13.347], [5.958, 2.878, 15.297], [9.984, 4.358, 14.516], [7.034, 2.48, 16.037], [9.349, 9.408, 15.227]]}, "run_times": ["melt and quench of 2 cells with the learned potential PET-MAD, 64 runs (164 atoms): 3,859 to 5,714 s each on 4 vCPUs (AMD EPYC, Intel Xeon).", "r²SCAN relaxation, 127 runs (164 atoms): 118 to 786 s each on 16 vCPUs (AMD EPYC, Intel Xeon).", "HSE06 single point, 4 runs (164 atoms): 453 to 815 s each on 16 vCPUs (AMD EPYC, Intel Xeon)."]}